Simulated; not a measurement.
{"formula": "RbCu2I3", "space_group": "Cmcm", "property": "large polarons", "method": {"name": "r²SCAN+rVV10, by Fröhlich's model and Feynman's solution of it, from the band masses, the Born charges and the vibrations at Γ, with the response to a field in r²SCAN", "program": "dft", "known_error": "In our tests on six simple semiconductors and halides, the electrons' coupling lay within 20% of the value that follows from measurements in five (listed by Devreese, arXiv:cond-mat/0004497) and was half of it in CuCl (whose measured phonon we took from memory), and holes, edges of d or f bands and compounds of Pb, Bi or Po weren't tested."}, "notes": ["Spin–orbit coupling is left out. Where an edge is made of the levels of I, other than s levels, it can change that carrier's mass severalfold, and the other values change with the mass.", "Masses are in electron masses, at the polar phonons' energy from each band edge, and α is the Fröhlich coupling. The model leaves out short-range forces, which can trap a carrier whatever its α.", "Here k is in the reciprocal vectors of the cell that is given.", "The remaining notes are on the crystal's structure and ground state.", "A real form can lie above another if it is made at high pressure or temperature. DFT can also misrank two forms, as r²SCAN puts rutile above anatase, and hcp Co above bcc.", "r²SCAN binds monovalent Cu in halides too weakly against divalent Cu and the metal, by 0.3 to 0.5 eV for each Cu atom in our tests against measurement. So it makes the real CuCl, CuBr and CuI unstable, and halides with less Cu too stable.", "r²SCAN+rVV10 puts Cu's and Ag's filled d levels too high, so such a compound's gap is typically 1 to 2 eV too narrow, and can close.", "With spin–orbit coupling a gap in r²SCAN+rVV10 is usually too narrow, so it needn't be nearer the real one than the gap without."], "caution": "Some of these results are doubtful; see the notes after them.", "values": {"electron_frohlich_coupling": null, "electron_polaron_binding_meV": null, "electron_polaron_mass_m_e": null, "hole_frohlich_coupling": null, "hole_polaron_binding_meV": null, "hole_polaron_mass_m_e": null, "mean_longitudinal_polar_phonon_meV": null}, "structure": {"cell": {"a": 11.054, "b": 13.493, "c": 5.314}, "sites": [["Rb", "4c", 0, 0.1927, 0.25], ["Cu", "8e", 0.3377, 0, 0], ["I", "4c", 0, 0.612, 0.25], ["I", "8g", 0.2117, 0.8716, 0.25]], "relaxed_in": "r²SCAN+rVV10", "starting_structure": "a calculated one from the Materials Project"}, "ground_state": {"method": "r²SCAN+rVV10", "program": "dft", "energy_above_hull_meV_per_atom": 11, "magnetic_order": "none"}, "notes_on_the_results": {"notes": ["A polar vibration is so soft that the coupling depends on small errors in the forces. The lowest polar one lies at 27 cm⁻¹, and its kinetic energy is 65% I and 34% Rb. Adding (2.5 meV)² to the square of each vibration's energy changes the coupling by more than our limit of 8%.", "ε∞ is 4.14 and ε₀ is 7.96, and 1/ε∞ − 1/ε₀, as a mean over directions, is 0.115. The longitudinal polar modes that screen most lie between 4 and 19 meV. One mean stands for them only roughly. Of all this, only ε∞ counts as a value.", "Electrons, at Γ: the conductivity mass is 0.27, and α uses ⟨√m⟩² = 0.27. Summed over the polar modes, α is 2.35, and with a mean phonon of 9 meV the length √(ħ/2mω) is 39.3 Å. The polaron is bound by 22.5 meV, and its mass is 0.42. None of these numbers for the electrons counts as a value, since they rest on that soft vibration.", "Holes, at Γ: the conductivity mass is 1.9, and α uses ⟨√m⟩² = 2.2. Summed over the polar modes, α is 6.96, and with a mean phonon of 9 meV the length √(ħ/2mω) is 13.9 Å. The polaron is bound by 73.0 meV, and its mass is 65. With the band's anisotropy, the coupling is taken to add to the polaron's mass as α = 8.14 would in a round band. By direction and band, the masses run from about 0.86 to 4.7 or more, so one mass stands for them only roughly. The polaron's binding and mass are unsure, since so strongly coupled a carrier may well trap itself and hop, which a large polaron's model doesn't describe. None of these numbers for the holes counts as a value, since they rest on that soft vibration, and since in r²SCAN+rVV10 another valley at a point near k = (0.07, 1, 0.46), or a flat stretch of the band, lies within 0.05 eV of their edge, and the model leaves that out.", "The remaining notes are on the crystal's structure and ground state.", "Another structure of this formula, one from the Materials Project in space group Pnma, lies 6 meV per atom below the crystal."]}, "run_times": {"this_property": ["r²SCAN+rVV10 finite-difference Γ-point phonons with their ground state (12 atoms, 45 k-points): 59 s on 16 vCPUs (AMD EPYC).", "r²SCAN DFPT permittivity and Born charges with their ground state (12 atoms, 45 k-points, further k-points of its own for the field's response): 24 s on 16 vCPUs (AMD EPYC).", "r²SCAN+rVV10 single point with band energies (12 atoms, 24 k-points, bands at 56 k-points): 14 s on 16 vCPUs (AMD EPYC).", "r²SCAN+rVV10 single point with band energies, 2 runs (12 atoms, 24 k-points): 17 s (bands at 17 k-points) and 18 s (bands at 18 k-points) on 4 vCPUs (AMD EPYC).", "Together these used 28 vCPU-minutes."]}}